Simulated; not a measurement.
{"fragment": "SiH2CH3", "formula": "SiCH5", "covered_by": "Si*, 14 in the cell, or 14.4 a nm²", "face": "CsCl-type RuSi(110)", "about": "Part of a network of reactions for the thermal atomic layer deposition of RuSi on itself. The slab was cut from the crystal at rev-vdW-DF2's lattice (a = 2.931 Å), and is 6.3 Å thick, with its lowest 50% of atoms held and Ru and Si outermost. In rev-vdW-DF2 it had the lowest surface energy of 8 endings of 5 low-index faces that aren't polar, each in its smallest cell, at chemical potentials midway between those of the film's equilibria with its two neighbouring solids. In rev-vdW-DF2's tests of this slab with Cl, CO and an adatom, a finer k-mesh than the energies' moved an energy of adsorption by up to 0.03 eV (1.5%), a wider cell (where the site was the same) by 0.02 eV (1.1%), and more held layers by 0.04 eV (2.2%), where the percentages are of those energies' mean size. The film is taken to be this form of the crystal, though it may grow in another, or be amorphous.", "method": "Plane-wave PAW DFT in our DFT code. rev-vdW-DF2 made the structures and vibrations, from starts that learned potentials proposed, and r²SCAN+rVV10, optB88-vdW and RPBE are single points on those structures. optB88-vdW is close kin to rev-vdW-DF2, so their agreement shows little. RPBE has no dispersion, so it binds large fragments too weakly, to the slab and to each other. A star marks what is adsorbed. Energies are electronic, with no zero-point energy unless they say so. PET-MAD ran with D3 dispersion. The slab is Ru32Si32, with its lowest 32 atoms held, in a cell of 0.97 nm² by 25 Å, with a dipole correction. Its k-mesh is 2×2 shifted for structures and 3×3 for energies, which are extrapolated from a Gaussian smearing of 0.2 eV. Each energy had a search for lower electronic states. rev-vdW-DF2's also tested for a magnet, and the other methods have spin only where it found one. In a bond or a structure the slab's atoms are marked (s) and the layer's (l), and z is from the slab's highest atom under the layer alone. Atoms count as bonded within 1.22 times the sum of their covalent radii plus 0.1 Å, and hollows of different stacking aren't told apart. Wavenumbers are with the slab held still, so by the reduced mass the stretch of a bond to one of its atoms is too low, by up to about half where that atom is much the lighter. The layer is held still too, so the stretch of a heavy atom's bond to one of its light atoms can be several times too low. The layer serves as the surface. Its atoms stay near their places in the lowest arrangement found in which all touch the slab, and none of the slab's moves by over about 1.8 Å. Each energy is taken against that layer alone. Whatever the equation names is added to the whole layer. Whether such a layer would form, or last at a process's temperature, isn't tested here.", "the_layer_alone_in_rev-vdW-DF2": {"copies_by_their_bonds": {"Si to 1 Ru and 1 Si": 10, "Si to 2 Ru and 1 Si": 4}, "contacts_of_bonding_length_between_copies": {"Si–Si": 22}}, "known_errors": ["Against 9 binding energies of H, O and small molecules on Ru, Rh and Ir, derived from measurements, the mean absolute error was 0.33 eV (29% of the mean size) in rev-vdW-DF2, 0.49 (43%) in r²SCAN+rVV10, 0.33 (29%) in optB88-vdW and 0.29 (25%) in RPBE. In rev-vdW-DF2, all of them were too strong. RPBE's error is mostly that of NH₃ and two alkanes, which it binds too weakly or not at all. In rev-vdW-DF2, 7 differences between them of over 0.2 eV (0.61 on average) were 25% off, and 100% had the right sign. So rev-vdW-DF2 missed our pass mark (0.2 eV and 25%, with differences under 50% off and 85% right in sign). Trends between faces are barely tested. No measured case had a halogen, a precursor or a large ligand, or was on Mo or a compound.", "That check is of clean faces. Among spectators only two values were checked, water's binding among O on Ru and CO's barrier to burning among O on Rh (with 0.44 of a layer, against the measured 0.5), and the mean absolute error was 0.18 eV (20% of the mean size) in rev-vdW-DF2, 0.33 (37%) in r²SCAN+rVV10, 0.18 (21%) in optB88-vdW and 0.27 (30%) in RPBE. These are too few for a pass.", "A lower arrangement may exist. A fragment that is no step's reactant has seldom had such a start.", "Of 161 random states and tops on covered faces, a search twice as long from another seed found one lower by over 0.1 eV for 29 (18%), by 1.12 eV at most, and only a higher one for 25. It found one for 1 of the 2 that had none.", "In 14 random cases with no spin in the narrower cells, VASP's r²SCAN+rVV10 gave the saddles' heights over their two ends within 0.008 eV of this program's on average (1.0% of their mean size), and 0.04 eV at worst."], "search": "The learned potential PET-MAD relaxed 40 starts, and then 16 changes to the lowest. Another learned potential relaxed the lowest again, with more starts. DFT relaxed 5 of the proposed structures.", "reaction": "CH4(g) + SiH4(g) → SiH2CH3* + 1.5 H2(g)", "its_energy_eV": {"covered": {"rev-vdW-DF2": -0.19, "r²SCAN+rVV10": -0.12, "optB88-vdW": -0.34, "RPBE": 0.32, "range": "0.66 eV, 272% of their mean size (0.22 eV without RPBE)", "signs": "differ, but only by RPBE's"}, "clean": {"rev-vdW-DF2": -1.16, "r²SCAN+rVV10": -1.26, "optB88-vdW": -1.04, "RPBE": -0.43}}, "rise_from_the_clean_face_eV": {"rev-vdW-DF2": 0.97, "r²SCAN+rVV10": 1.13, "optB88-vdW": 0.71, "RPBE": 0.75, "range": "0.42 eV, 47% of their mean size (0.42 eV without RPBE)", "signs": "agree"}, "in_rev-vdW-DF2": {"bonded": "Si to 1 Si", "bonded_on_the_clean_face": "Si to 2 Ru; H to 1 Ru", "bonds_to_the_slab_Å": {"Si5–Si(l)": [2.36]}, "own_bonds_Å": {"C1–H2": 1.1, "C1–H3": 1.1, "C1–H4": 1.1, "C1–Si5": 1.89, "Si5–H6": 1.5, "Si5–H7": 1.5}, "bader_charge_e": 0.06, "bader_charges_e": {"C1": -0.7, "H2": 0.01, "H3": 0.02, "H4": 0.01, "Si5": 2.04, "H6": -0.66, "H7": -0.66}, "work_function_eV": {"the_layer_alone": 4.31, "with_it": 4.29}, "wavenumbers_cm-1": "34 53 72 148 168 278 423 576 643 679 838 859 901 1233 1403 1405 2106 2117 2936 3011 3018", "structure_Å": "C1 0.00 0.00 5.67; H2 0.34 0.91 5.15; H3 0.04 0.19 6.76; H4 -1.05 -0.18 5.40; Si5 1.08 -1.47 5.21; H6 0.62 -2.70 5.95; H7 2.51 -1.21 5.58; Si(l) 0.96 -1.89 2.89"}, "doubts": ["Some of these results are doubtful; see the notes after them."], "notes_on_the_results": {"doubts": ["SiH2CH3* moves an atom of the slab or the layer by 0.83 Å, so it doesn't simply lie on the face as that was cut."]}, "run_times": ["a search for a fragment's layers with the learned potential PET-MAD (84 atoms): 1,604 s on 16 vCPUs (AMD EPYC).", "anneals by molecular dynamics, and relaxations with a learned potential, and not DFT (78 atoms): 102 s on one shared H100.", "relaxations with a learned potential, and not DFT, 2 runs (78 to 85 atoms): 2 to 14 s each on one shared H100.", "rev-vdW-DF2 relaxation of a slab in our DFT code, 10 runs (78 to 85 atoms): 53 to 282 s each on 16 vCPUs (AMD EPYC, Intel Xeon).", "rev-vdW-DF2 single point on a slab in our DFT code, with a search for lower electronic states, 4 runs (78 to 85 atoms): 32 to 235 s each on 16 vCPUs (AMD EPYC, Intel Xeon).", "a search for a fragment's poses with the learned potential PET-MAD (85 atoms): 110 s on 16 vCPUs (AMD EPYC).", "r²SCAN+rVV10 single point on a slab in our DFT code, with a search for lower electronic states, 2 runs (78 to 85 atoms): 89 to 114 s each on 16 vCPUs (AMD EPYC).", "optB88-vdW single point on a slab in our DFT code, with a search for lower electronic states, 2 runs (78 to 85 atoms): 37 to 61 s each on 16 vCPUs (AMD EPYC, Intel Xeon).", "RPBE single point on a slab in our DFT code, with a search for lower electronic states, 2 runs (78 to 85 atoms): 25 to 26 s each on 16 vCPUs (AMD EPYC).", "rev-vdW-DF2 force constants of an adsorbate by finite differences in our DFT code, 2 runs (85 atoms): 405 to 475 s each on 16 vCPUs (Intel Xeon)."]}